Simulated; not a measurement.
{"formula": "Mn2FeGe3", "space_group": "Cmmm", "property": "phonon-limited electrical resistivity", "method": {"name": "Harmonic phonons and their coupling to each spin's electrons by linear response in PBEsol, without spin–orbit coupling, and then the Boltzmann equation with the spins held in the ground state's order, whose result our own script scales to the converged plasma energies", "program": "dft", "known_error": "It leaves out magnons and disorder of the spins, and in our tests it gave 0.24 to 0.79 times the measured resistivities of seven magnets that are ordered at 300 K, and Fe's current a polarisation of 21%, against 77% measured in a film (arXiv:2412.20531)."}, "notes": ["The mesh of phonons stands for a supercell 12 Å wide.", "The resistivity that is given without an axis is the inverse of the conductivity's mean over directions, any mean free path is a mean too, and each plasma energy a root mean square.", "Magnons and disorder of the spins are left out. They add to the resistivity and mix the two spins' currents, the more so the nearer the ordering temperature is, which isn't calculated here.", "A magnet's phonons are interpolated plainly, with no correction from the mesh for the Fermi surface, which can put λ a fifth or more off.", "These numbers are for spins that are held in order, which can itself make directions differ. If the real crystal orders only below 300 K, or not at all, then at 300 K its current isn't polarised, and any disordered moments may scatter more than the phonons do.", "It's in PBEsol since we don't run r²SCAN's linear response on magnets.", "The remaining notes are on the crystal's structure and ground state.", "r²SCAN puts the magnetic metals Cr, Fe and Co too low in energy beside many of their compounds, so one that has been made can seem unstable, most of all where that element is among its competing phases.", "r²SCAN can give a metal moments that are too large, or that the real one lacks, and can choose the wrong order."], "caution": "Some of these results are doubtful; see the notes after them.", "values": {"resistivity_300K_microohm_cm": 12, "resistivity_by_axis_300K_microohm_cm": {"a": 40, "b": 52, "c": 5.0}, "current_weighted_mean_free_path_300K_nm": 12, "currents_spin_polarisation_towards_the_majority_percent": 65, "largest_size_of_that_polarisation_along_any_direction_percent": 81, "carriers_by_spin": {"majority": {"plasma_energy_eV": 3.6, "states_at_fermi_level_per_eV_per_atom": 0.16, "electron_phonon_coupling_lambda": 0.19, "transport_electron_phonon_coupling": 0.18}, "minority": {"plasma_energy_eV": 2.2, "states_at_fermi_level_per_eV_per_atom": 0.3, "electron_phonon_coupling_lambda": 0.3, "transport_electron_phonon_coupling": 0.31}}}, "structure": {"cell": {"a": 5.057, "b": 8.614, "c": 4.094}, "sites": [["Mn", "4e", 0.25, 0.25, 0], ["Fe", "2a", 0, 0, 0], ["Ge", "2b", 0.5, 0, 0], ["Ge", "4j", 0, 0.1654, 0.5]], "relaxed_in": "r²SCAN", "starting_structure": "a calculated one from the Open Quantum Materials Database"}, "ground_state": {"method": "r²SCAN", "program": "dft", "energy_above_hull_meV_per_atom": 54, "magnetic_order": "ferromagnetic"}, "notes_on_the_results": {"notes": ["The values aren't for the structure given, but for the one to which it relaxes again in PBEsol, where its volume is 3.9% smaller. The moments within its atoms' spheres are 23% below the ground state's, and its net moment is 5.15 μB per formula unit, against the ground state's 6.16.", "The current is shared between the spins by Ziman's formula, as if only phonons scattered, and no collision flipped a spin. Its polarisation is then +65% in the mean over directions, and runs from −11% to +81% with the direction.", "Any mean free path isn't scaled to the converged plasma energies, and its convergence wasn't checked. With an eighth of the points on the mesh for the Fermi surface, the resistivity differs by up to 2%. For any spin that carries much of the current, the full mesh's density of states is within 3% of the converged one. The phonons' own mesh wasn't refined. The phonons were calculated directly at none of the wavevectors that would double the primitive cell, so an instability there could be missed."]}, "run_times": {"this_property": ["PBEsol single point, 2 runs (6 atoms, spin-polarised): 9 s (96 k-points) and 27 s (960 k-points) on 4 vCPUs (Intel Xeon).", "PBEsol relaxation (6 atoms, 420 k-points, spin-polarised, 6 steps): 24 s on 4 vCPUs (Intel Xeon Platinum 8488C).", "PBEsol DFPT electron–phonon coupling with its ground state and Boltzmann resistivity (6 atoms, 9×9×9 k-mesh, 3×3×3 q-mesh, 20×20×20 fine k- and q-mesh, spin-polarised): 56 min on 60 vCPUs (AMD EPYC).", "Together these used 56 vCPU-hours."]}}